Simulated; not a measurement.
{"formula": "AgBi2CuO2S2", "space_group": "P-4m2", "property": "phonon spectrum", "method": {"name": "harmonic phonons by finite displacements in r²SCAN", "program": "Our DFT code for the forces and phonopy 4.13 for the interpolation, with our own scripts for the force constants and sums", "known_error": "In our tests of r²SCAN, 11 of 136 crystals with a measured structure had an imaginary mode, and in 7 crystals whose lowest mode was at 20i to 73i cm⁻¹, VASP's lay within 9 cm⁻¹ of it."}, "notes": ["The force constants are from frozen waves at 6 distinct wavevectors, on a superlattice that is at least 7 Å across.", "The LO–TO splitting is from Born charges and ε∞ found by perturbation theory in our DFT code with r²SCAN.", "The optical frequencies at Γ are without the shift of the longitudinal modes.", "The zone's boundary is listed only where a wave doubles the cell.", "The dispersion's lines are in the reciprocal axes of the conventional cell, and run from Γ up to the wave that doubles the primitive cell. A point with * is interpolated, which is least sure for the lowest branches, and can make a real mode imaginary. At ζ = 0 the longitudinal modes have their shift for that direction. On a superlattice under 10 Å across, a low mode with * can be off by half or more, as one was in our test of HfVGe.", "A negative frequency is an imaginary one.", "The vibrations are calculated without spin–orbit coupling, which can shift them with such heavy atoms.", "The remaining notes are on the crystal's structure and ground state.", "r²SCAN binds monovalent Cu in oxides too weakly against divalent Cu and the metal, by about 0.1 eV for each Cu atom in our test against measurement. So it makes Cu₂O unstable against CuO and Cu, though the real one is stable.", "The ground state's two gaps alone don't show whether spin–orbit coupling has inverted the bands.", "r²SCAN puts Cu's and Ag's filled d levels too high, so such a compound's gap is typically 0.6 to 1.1 eV too narrow, and can close.", "With spin–orbit coupling a gap in r²SCAN is usually too narrow, unless the bands are inverted, so it needn't be nearer the real one than the gap without."], "caution": "Some of these results are doubtful; see the notes after them.", "values": {"has_imaginary_modes": true, "most_imaginary_frequency_cm-1": -96, "most_imaginary_at": "Γ", "highest_frequency_cm-1": 514, "optical_frequencies_at_gamma_cm-1": [-96, -96, -34, 35, 35, 63, 63, 87, 113, 113, 157, 170, 201, 201, 264, 270, 270, 369, 433, 433, 443], "highest_longitudinal_frequency_at_gamma_cm-1": 513, "frequencies_at_zone_boundary_cm-1": {"Z": [-87, -87, 21, 21, 34, 41, 41, 56, 72, 72, 76, 112, 112, 158, 193, 193, 243, 262, 272, 272, 368, 432, 432, 514], "A": [-52, -52, -31, 60, 69, 70, 89, 89, 118, 118, 146, 153, 156, 184, 223, 223, 239, 239, 250, 262, 294, 297, 479, 479], "M": [-52, -52, -34, 54, 66, 72, 88, 88, 119, 119, 151, 154, 154, 185, 226, 226, 239, 239, 249, 265, 294, 297, 481, 481], "X": [-31, 43, 54, 54, 56, 64, 68, 72, 74, 96, 100, 139, 142, 147, 204, 208, 232, 258, 354, 356, 373, 373, 409, 410], "R": [-30, 41, 53, 54, 56, 66, 70, 72, 74, 96, 100, 134, 141, 159, 207, 209, 230, 258, 355, 356, 373, 373, 410, 411]}, "dispersion_cm-1": {"(ζ, 0, 0)": {"ζ = 0": [-96, -49, -34, 0, 0, 0, 35, 62, 63, 87, 110, 113, 128, 157, 170, 201, 221, 264, 270, 369, 380, 433, 433, 443], "ζ = 1/8*": [-88, -38, -30, 8, 24, 42, 48, 62, 70, 93, 110, 111, 130, 152, 176, 202, 225, 259, 280, 366, 388, 427, 429, 431], "ζ = 1/4*": [-63, -33, 23, 38, 40, 58, 62, 71, 81, 105, 106, 114, 136, 143, 192, 205, 228, 255, 306, 360, 398, 401, 419, 421], "ζ = 3/8*": [-31, -17, 45, 48, 56, 58, 67, 73, 85, 100, 101, 132, 139, 145, 204, 207, 229, 257, 340, 354, 370, 400, 407, 413], "ζ = 1/2": [-31, 43, 54, 54, 56, 64, 68, 72, 74, 96, 100, 139, 142, 147, 204, 208, 232, 258, 354, 356, 373, 373, 409, 410]}, "(ζ, ζ, 0)": {"ζ = 0": [-96, -49, -34, 0, 0, 0, 35, 62, 63, 87, 110, 113, 128, 157, 170, 201, 221, 264, 270, 369, 380, 433, 433, 443], "ζ = 1/8*": [-79, -32, -11, 28, 36, 48, 61, 70, 80, 94, 105, 113, 135, 147, 182, 209, 226, 255, 265, 363, 407, 412, 416, 439], "ζ = 1/4*": [-59, -20, 21, 46, 63, 68, 87, 99, 100, 105, 114, 121, 138, 154, 204, 229, 231, 252, 253, 341, 355, 360, 448, 456], "ζ = 3/8*": [-54, -24, -21, 50, 55, 67, 92, 95, 113, 116, 143, 144, 149, 173, 220, 227, 242, 248, 258, 283, 310, 311, 473, 474], "ζ = 1/2": [-52, -52, -34, 54, 66, 72, 88, 88, 119, 119, 151, 154, 154, 185, 226, 226, 239, 239, 249, 265, 294, 297, 481, 481]}, "(0, 0, ζ)": {"ζ = 0": [-96, -96, 0, 0, 0, 32, 35, 35, 63, 63, 97, 113, 113, 157, 201, 201, 241, 264, 270, 270, 369, 433, 433, 513], "ζ = 1/8*": [-95, -95, 9, 9, 17, 33, 36, 36, 64, 64, 95, 113, 113, 157, 200, 200, 242, 264, 271, 271, 369, 433, 433, 513], "ζ = 1/4*": [-91, -91, 16, 16, 31, 36, 38, 38, 67, 67, 89, 113, 113, 157, 197, 197, 242, 263, 271, 271, 369, 433, 433, 513], "ζ = 3/8*": [-88, -88, 20, 20, 34, 40, 40, 48, 70, 70, 81, 112, 112, 158, 194, 194, 243, 263, 272, 272, 368, 432, 432, 514], "ζ = 1/2": [-87, -87, 21, 21, 34, 41, 41, 56, 72, 72, 76, 112, 112, 158, 193, 193, 243, 262, 272, 272, 368, 432, 432, 514]}}, "density_of_states": {"bin_width_cm-1": 40, "percent_of_modes": [4, 17, 16, 11, 2, 11, 7, 3, 6, 4, 5, 4, 0], "percent_imaginary": 8.7}, "mean_frequency_cm-1": null, "zero_point_energy_meV_per_atom": null, "vibrational_entropy_J_per_K_mol_atoms": null, "isochoric_heat_capacity_J_per_K_mol_atoms": null}, "structure": {"cell": {"a": 3.895, "c": 8.968}, "sites": [["Ag", "1a", 0, 0, 0], ["Bi", "2g", 0, 0.5, 0.3595], ["Cu", "1b", 0.5, 0.5, 0], ["O", "1c", 0.5, 0.5, 0.5], ["O", "1d", 0, 0, 0.5], ["S", "2g", 0, 0.5, 0.8153]], "relaxed_in": "r²SCAN", "starting_structure": "a calculated one from the Open Quantum Materials Database"}, "ground_state": {"method": "r²SCAN", "program": "our DFT code", "energy_above_hull_meV_per_atom": 38, "magnetic_order": "none"}, "notes_on_the_results": {"notes": ["There are imaginary modes at 6 of the 6 wavevectors that were calculated. The lowest calculated mode is 96i cm⁻¹ at Γ. It has 72% of its kinetic energy on S and 13% on Cu, and moves the atoms mostly perpendicular to c. S moves furthest. So the crystal would distort at 0 K, unless zero-point motion prevents it. Heat can make such a structure stable, which harmonic phonons can't show.", "The sums over the modes don't count as values, since they need every mode to be real. With every imaginary mode, which is 8.7% of all, taken as a real one of the same size, the sums over the zone give a mean frequency of 179 cm⁻¹, a zero-point energy of 33.3 meV per atom, and at 298 K an entropy of 37.8 and a heat capacity of 22.9 J/(K·mol of atoms)."]}, "run_times": {"this_property": ["Our DFT code, r²SCAN single point (8 atoms, 512 k-points): 23 s on 4 vCPUs (AMD EPYC).", "Our DFT code, r²SCAN single point, 41 runs: from 8 s (8 atoms, 512 k-points) to 42 s (16 atoms, 256 k-points) on 16 vCPUs (AMD EPYC), summing to 18 min.", "Our DFT code, r²SCAN DFPT permittivity and Born charges with their ground state (8 atoms, 192 k-points, further k-points of its own for the field's response): 21 s on 16 vCPUs (AMD EPYC).", "phonopy, phonon spectrum and thermal properties from given force constants (8 atoms): 2 s on 4 vCPUs (AMD EPYC).", "phonopy, phonon density of states from given force constants (8 atoms): 2 s on 4 vCPUs (AMD EPYC).", "phonopy, phonon dispersion from given force constants (8 atoms): 1 s on 4 vCPUs (AMD EPYC).", "Together these used 4.8 vCPU-hours."]}}